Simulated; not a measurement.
{"formula": "KInSe2", "space_group": "C2/c", "property": "relaxed structure and ground state", "method": {"name": "PBEsol", "program": "dft", "in_general": "The crystal is relaxed with density functional theory in a plane-wave PAW code, using PBEsol, a GGA functional, with spin. DFT starts from a learned potential's guess (PET-MAD or PET-OMat) where that lies near the starting structure, and from the starting structure too where the guess goes far. A few collinear magnetic orders are tried wherever a moment survives, and the relaxation keeps the starting symmetry unless such an order lowers it. All this is at 0 K, for perfectly ordered crystals, without zero-point energy, spin–orbit coupling, a Hubbard U or long-range dispersion forces."}, "structure": {"cell": {"a": 11.429, "b": 11.441, "c": 15.652, "beta": 100.04}, "sites": [["K", "8f", 0.0195, 0.1745, 0.3882], ["K", "8f", 0.2299, 0.4219, 0.1212], ["In", "8f", 0.0981, 0.1878, 0.653], ["In", "8f", 0.1498, 0.4369, 0.8392], ["Se", "4e", 0, 0.4204, 0.25], ["Se", "4e", 0, 0.952, 0.25], ["Se", "8f", 0.0719, 0.2961, 0.9452], ["Se", "8f", 0.1886, 0.0458, 0.5537], ["Se", "8f", 0.2371, 0.1819, 0.2628]], "relaxed_in": "PBEsol", "starting_structure": "a measured one from the Crystallography Open Database", "before_relaxation": {"space_group": "C2/c", "cell": {"a": 11.414, "b": 11.41, "c": 15.586, "beta": 100.6}, "sites": [["K", "8f", 0.0329, 0.1867, 0.3866], ["K", "8f", 0.2174, 0.4385, 0.1175], ["In", "8f", 0.1005, 0.1884, 0.656], ["In", "8f", 0.1477, 0.4368, 0.8438], ["Se", "4e", 0, 0.425, 0.25], ["Se", "4e", 0, 0.9499, 0.25], ["Se", "8f", 0.0493, 0.3126, 0.9466], ["Se", "8f", 0.2007, 0.0619, 0.5547], ["Se", "8f", 0.2372, 0.1881, 0.2497]]}}, "values": {"volume_Å3_per_atom": 31.49, "density_g_per_cm3": 4.11, "formation_energy_eV_per_atom": -0.883, "band_gap_eV": 1.5, "least_direct_gap_eV": 1.5, "magnetic_order": "none"}, "measured": ["Measured at an unlisted temperature: a = 11.414 Å, b = 11.410 Å, c = 15.586 Å and β = 100.60° (Hua Hsueh Hsueh Pao 58, 1005, 2000; COD 1526917). The relaxed volume is 1.0% larger. In the measured cell, the relaxed fractional coordinates put the farthest atom 0.32 Å from its measured place."], "notes_on_the_results": {"notes": ["Relaxed KInSe₂: space group C2/c, 32 atoms in the primitive cell, 31.49 Å³ per atom, 4.11 g/cm³", "Neighbours: K1 has 7 Se at 3.28 to 3.69 Å. K2 has 7 Se at 3.34 to 3.64 Å. In1 and In2 have 4 Se at 2.58 to 2.60 Å [InSe₄ tetrahedron, angles 100 to 118°]. Se1, Se2 and Se5 have 2 In at 2.58 to 2.60 Å (102 to 104° apart) and 4 K at 3.32 to 3.58 Å. Se3 and Se4 have 2 In at 2.58 to 2.59 Å (103° apart) and 3 K at 3.28 to 3.69 Å. The shortest K–In distance is 3.94 Å.", "Formation energy: −0.883 eV per atom, from bcc K (space group Im-3m), tetragonal In (space group I4/mmm) and trigonal Se (space group P3_121).", "Magnetism: no moments survive from a start with parallel spins.", "Band gap (PBEsol): 1.50 eV, direct, at Γ."]}, "run_times": {"this_calculation": ["The learned potential PET-MAD, first guess at the structure, which DFT may not use (32 atoms): 15 s on 4 vCPUs (AMD EPYC).", "PBEsol single point, 2 runs (32 atoms): 17 s (48 k-points) and 49 s (12 k-points, spin-polarised) on 16 vCPUs.", "PBEsol relaxation (32 atoms, 12 k-points, 8 steps): 15 s on 16 vCPUs (AMD EPYC).", "PBEsol single point with band energies (32 atoms, 12 k-points, bands at 36 k-points): 18 s on 16 vCPUs (AMD EPYC).", "PBEsol single point with band energies (32 atoms, 12 k-points, bands at 5 k-points): 17 s on 4 vCPUs (AMD EPYC).", "Together these used 29 vCPU-minutes."]}}